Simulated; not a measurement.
{"title": "On β-ZrF₄(100), SnCl₄ hands one Cl to one Zr atom, and leaves with one of the surface's halogen atoms", "sort": "barrier of a ligand exchange", "process": "A model of a step in thermal atomic layer etching. Materials and reagents are varied systematically, so this pair needn't be a known or workable etch.", "equation": "F* + SnCl₄ → Cl* + SnFCl₃", "notation": "A star marks what is bound to the surface. Each gas is the one written molecule, though some would condense or form dimers, as those of Al and Ga do strongly.", "surface": "β-ZrF₄(100). The reacting atom is one of the top Zr atoms, chosen for its low coordination. It starts with 6 F as neighbours, of which 1 F is terminal. Only paths that hand the ligand to that atom were searched.", "series": [{"series": "On fluorides and fluorinated surfaces, SnCl₄ hands one Cl to a metal atom, and leaves with one of the surface's halogen atoms", "what_changes": "the surface", "here": "β-ZrF₄(100)"}, {"series": "On surfaces of ZrF₄, SnCl₄ hands one Cl to a metal atom, and leaves with one of the surface's halogen atoms", "what_changes": "the face or the site", "here": "β-ZrF₄(100)"}, {"series": "On β-ZrF₄(100), a reagent hands one Cl to one Zr atom, and leaves with one of the surface's halogen atoms", "what_changes": "the reagent", "here": "SnCl₄"}, {"series": "On β-ZrF₄(100), MCl₄ hands one Cl to one Zr atom, and leaves with one of the surface's halogen atoms", "what_changes": "the central atom M", "here": "Sn"}], "method": {"slab": "The slab was cut from the crystal, at r²SCAN+rVV10's lattice, as a stoichiometric and nonpolar one whose ending the learned potential PET-MAD chose. Both its sides were relaxed in r²SCAN+rVV10 before its lowest atoms were held. For this record DFT relaxed all but the 54 held atoms of the slab's 160 (Zr₃₂F₁₂₈), in a periodic cell of 12.59 by 12.59 Å at 75° (1.54 nm²) that is 32.5 Å high.", "dft": "Plane-wave PAW DFT, with a cutoff of 570 eV (around which the plane waves fade out), the Γ point alone, Gaussian smearing of 0.02 eV and a dipole correction. Each gas is one molecule in a box, at the same cutoff. Structures were converged on r²SCAN+rVV10's own forces, to 0.03 eV/Å unless a doubt says otherwise, by our optimiser, in which a learned potential only chooses the next point. Each energy is then a single point with a search for lower electronic states, magnetic ones included. The values in HSE06-D3(BJ), rev-vdW-DF2, RPBE and ωB97M-V are such single points on r²SCAN+rVV10's structures, and not those methods' own minima or saddles. RPBE has no dispersion term, so can put a state that dispersion binds, as it does a large adsorbed molecule, far too high.", "search": "Paths were searched with the potential PET-MAD (PET-MAD-S 1.6, learned from r²SCAN without spin), with D3(BJ) added. From 60 choices of reacting atoms it relaxed 289 poses with the bonds half made, tried to climb from 51 of them to saddles, and drove the bonds from 20 other starts, and found 15 paths, repeats included. The choices were of these sorts: Sn goes to a terminal F of the same Zr atom; Sn goes to a terminal F that isn't bonded to that Zr atom; Sn goes to a bridging F of the same Zr atom; Sn goes to a bridging F that isn't bonded to that Zr atom. 3 of the lowest paths were then tried in the DFT run that gave the path that was first chosen. Each saddle has a negative curvature in DFT, and was followed down on both sides. A lower path, or another reaction altogether, may exist. Any barrier between the gas and the path's start wasn't searched for in DFT. Where a path's products lie above its saddle, it was ranked mostly by their energy in the potential. The potential also searched for deeper bound states, from about 30 starts in which the ligand had already passed. In r²SCAN+rVV10, none had a rise to the products over 0.1 eV above the path's largest.", "zero_point_terms": "They are harmonic, from the vibrations of 12 atoms at and around the reacting bonds, with all the others held.", "warnings": "The optimiser's points go through the program's interface for dynamics, which can warn of a trajectory's energy whenever the search jumps to an unrelated structure. A real change of electronic state at a given structure shows against its single point, and is then listed as a doubt."}, "known_errors": ["This sort missed our check against the temperatures at which chlorosilanes begin to exchange Cl for F on fluoride powders, which tests only an order. Over 14 cases, the path's highest point over the free reagent in r²SCAN+rVV10 put 16 of 22 like pairs (73%) in the measured order, where the mark was 75% and chance gives 50%. No other reagent or sort of surface was tested. Si(CH₃)₄, which doesn't react, lay above SiCl₄ on 5 of the 5 fluorides that have both values, where the mark was 5 of 6. No single step's measured barrier was found.", "A search with twice the effort and another seed led DFT to a highest saddle or a product over 0.1 eV lower in 8 of 28 repeated cases (by up to 1.19 eV), and to another sort of outcome in 3. On bare oxides alone, it found a lower one in 4 of 7. A finer k-mesh changed 14 cases' energies by 0.003 eV on average (0.4% of their mean size), and by at most 0.01.", "Molecules and crystals passed our check of the changes between like cases, against measured or tabulated enthalpies, which include the vibrations that these energies lack. r²SCAN+rVV10's mean errors, with their shares of the enthalpies' mean size, were 0.17 eV (5%) for 19 sublimations of halides, 0.10 eV (9%) for 13 gaseous dimers and adducts, 0.31 eV (33%) for 9 gas reactions that each exchange two to four F for Cl (half of it from InF₃ alone) and 0.33 eV (35%) for 4 reactions that form gaseous acetylacetonates. In the first two groups its values mostly lie above the enthalpies. On r²SCAN+rVV10's structures the four shares were 4, 8, 50 and 52% in HSE06-D3(BJ); 11, 10, 39 and 46% in rev-vdW-DF2; 43, 42, 41 and 53% in RPBE; 4, 5, 35 and 24% in ωB97M-V.", "Energies are electronic ones, extrapolated to no smearing, with no zero-point, thermal or entropy terms and no spin–orbit coupling. They hold for this slab and coverage, and the slab's size wasn't varied for this case."], "reacting_bonds": {"site_and_mechanism": "Sn goes to a terminal F of the same Zr atom", "bonds_to_form": ["Cl165–Zr25", "Sn161–F143"], "bonds_to_break": ["Sn161–Cl165"], "bonds_free_to_break_or_stay": ["F143–Zr25"]}, "outcome": "One saddle was found on the path. The step's largest rise is from the adsorbed complex to the products apart. ", "values": [{"quantity": "barrier", "definition": "The energy of the saddle less that of the adsorbed complex. The path itself starts 0.06 eV above the latter, and no barrier between those two was calculated.", "eV": {"r²SCAN+rVV10": 0.48, "HSE06-D3(BJ)": 0.5, "rev-vdW-DF2": 0.5, "RPBE": 0.45, "ωB97M-V": 0.49}, "agreement": "The slab's 4 methods with dispersion span 0.02 eV, or 4% of r²SCAN+rVV10's value.", "zero_point_term_to_add_eV": {"r²SCAN+rVV10": 0.0}}, {"quantity": "saddle's energy from the gas", "definition": "The energy of the saddle less that of the reactants apart. It's negative where the saddle lies below the gas's level.", "eV": {"r²SCAN+rVV10": -0.25, "HSE06-D3(BJ)": -0.17, "rev-vdW-DF2": 0.06, "RPBE": 1.12, "ωB97M-V": -0.23}, "agreement": "The slab's 4 methods with dispersion disagree on the sign, and span 0.31 eV, or 124% of r²SCAN+rVV10's value. RPBE, without dispersion, has the opposite sign to r²SCAN+rVV10.", "zero_point_term_to_add_eV": {"r²SCAN+rVV10": 0.03}}, {"quantity": "reverse barrier", "definition": "The energy of the saddle less that of the path's end.", "eV": {"r²SCAN+rVV10": 0.08, "HSE06-D3(BJ)": 0.04, "rev-vdW-DF2": 0.04, "RPBE": -0.02, "ωB97M-V": 0.06}, "agreement": "The slab's 4 methods with dispersion span 0.04 eV.", "zero_point_term_to_add_eV": {"r²SCAN+rVV10": 0.0}}, {"quantity": "largest rise", "definition": "Each method's own largest rise from one state to a later one, between the reactants and the products, among the states that it calculated. In r²SCAN+rVV10 it's from the adsorbed complex to the products apart.", "eV": {"r²SCAN+rVV10": 1.31, "HSE06-D3(BJ)": 1.28, "rev-vdW-DF2": 1.04, "RPBE": 1.14, "ωB97M-V": 1.35}, "agreement": "The slab's 4 methods with dispersion span 0.31 eV, or 24% of r²SCAN+rVV10's value.", "zero_point_term_to_add_eV": {"r²SCAN+rVV10": -0.03}}, {"quantity": "adsorption energy", "definition": "The energy of the adsorbed complex less that of the reactants apart. It's negative where the gas binds. That state is a chemically bound adduct, with Sn161–F144 formed. Only places near the reacting sites were searched.", "eV": {"r²SCAN+rVV10": -0.73, "HSE06-D3(BJ)": -0.67, "rev-vdW-DF2": -0.43, "RPBE": 0.67, "ωB97M-V": -0.73}, "agreement": "The slab's 4 methods with dispersion agree on the sign, and span 0.30 eV, or 41% of r²SCAN+rVV10's value. RPBE, without dispersion, has the opposite sign to r²SCAN+rVV10.", "zero_point_term_to_add_eV": {"r²SCAN+rVV10": 0.03}}, {"quantity": "reaction energy", "definition": "The energy of the products apart less that of the reactants apart. It's negative where the step releases energy. The surface after was relaxed from this path's end, and may not be in its lowest form.", "eV": {"r²SCAN+rVV10": 0.58, "HSE06-D3(BJ)": 0.61, "rev-vdW-DF2": 0.61, "RPBE": 0.68, "ωB97M-V": 0.63}, "agreement": "The slab's 4 methods with dispersion agree on the sign, and span 0.05 eV, or 9% of r²SCAN+rVV10's value. RPBE, without dispersion, has the same sign as r²SCAN+rVV10.", "zero_point_term_to_add_eV": {"r²SCAN+rVV10": 0.0}}, {"quantity": "reaction energy before anything leaves", "definition": "The energy of the path's end less that of the reactants apart.", "eV": {"r²SCAN+rVV10": -0.34, "HSE06-D3(BJ)": -0.21, "rev-vdW-DF2": 0.02, "RPBE": 1.14, "ωB97M-V": -0.29}, "agreement": "The slab's 4 methods with dispersion lie on both sides of zero, and span 0.36 eV, or 106% of r²SCAN+rVV10's value. RPBE, without dispersion, has the opposite sign to r²SCAN+rVV10.", "zero_point_term_to_add_eV": {"r²SCAN+rVV10": 0.04}}, {"quantity": "desorption energy of what leaves", "definition": "The energy of the products apart less that of the path's end. It includes the surface's relaxation afterwards, and no barrier to it was searched for.", "eV": {"r²SCAN+rVV10": 0.91, "HSE06-D3(BJ)": 0.82, "rev-vdW-DF2": 0.58, "RPBE": -0.46, "ωB97M-V": 0.92}, "agreement": "The slab's 4 methods with dispersion agree on the sign, and span 0.34 eV, or 37% of r²SCAN+rVV10's value. RPBE, without dispersion, has the opposite sign to r²SCAN+rVV10.", "zero_point_term_to_add_eV": {"r²SCAN+rVV10": -0.04}}], "rate_constants": {"about": "log₁₀ of rates in s⁻¹ over one saddle at one site, by harmonic transition-state theory. Each takes its method's energies, and r²SCAN+rVV10's quantum vibrations of the atoms that the zero-point terms cover, with those under 50 cm⁻¹ raised to that. The spread is that of the methods with dispersion. It isn't the whole error, since tunnelling, other paths, anharmonic motion and the other atoms' entropy are left out. None is given where a barrier is too low for the theory, or from a molecule that the method binds by under 3kT. They haven't been checked against measurements, and aren't rates of growth or etching.", "tables": [{"of": "From the gas over the saddle. It's for a free site and an ideal gas at 1 Torr, and holds while adsorbed molecules mostly desorb again. None is given where they would mostly fill the site. The products lie above this saddle, so the whole step can be far slower.", "rates": [{"celsius": 150, "log10_per_second": {"r²SCAN+rVV10": 2.0, "HSE06-D3(BJ)": 1.0, "rev-vdW-DF2": -1.7, "RPBE": -14.4, "ωB97M-V": 1.8}, "spread_in_decades": 3.7}, {"celsius": 250, "log10_per_second": {"r²SCAN+rVV10": 1.6, "HSE06-D3(BJ)": 0.8, "rev-vdW-DF2": -1.4, "RPBE": -11.7, "ωB97M-V": 1.4}, "spread_in_decades": 3.0}, {"celsius": 350, "log10_per_second": {"r²SCAN+rVV10": 1.3, "HSE06-D3(BJ)": 0.7, "rev-vdW-DF2": -1.2, "RPBE": -9.8, "ωB97M-V": 1.2}, "spread_in_decades": 2.5}]}, {"of": "From the adsorbed complex over the saddle. The molecule can desorb instead, so this doesn't rank gases by how readily they react. The products lie above this saddle, so the whole step can be far slower.", "rates": [{"celsius": 150, "log10_per_second": {"r²SCAN+rVV10": 6.3, "HSE06-D3(BJ)": 6.0, "rev-vdW-DF2": 6.1, "RPBE": null, "ωB97M-V": 6.1}, "spread_in_decades": 0.3}, {"celsius": 250, "log10_per_second": {"r²SCAN+rVV10": 7.3, "HSE06-D3(BJ)": 7.1, "rev-vdW-DF2": 7.2, "RPBE": null, "ωB97M-V": 7.2}, "spread_in_decades": 0.2}, {"celsius": 350, "log10_per_second": {"r²SCAN+rVV10": 8.1, "HSE06-D3(BJ)": 7.9, "rev-vdW-DF2": 8.0, "RPBE": null, "ωB97M-V": 8.0}, "spread_in_decades": 0.2}]}, {"of": "Backwards from the path's end over the saddle. The molecule can desorb instead, so this doesn't rank gases by how readily they react.", "rates": [{"celsius": 150, "log10_per_second": {"r²SCAN+rVV10": 11.4, "HSE06-D3(BJ)": 11.9, "rev-vdW-DF2": 12.0, "RPBE": null, "ωB97M-V": 11.7}, "spread_in_decades": 0.6}, {"celsius": 250, "log10_per_second": {"r²SCAN+rVV10": 11.6, "HSE06-D3(BJ)": 12.0, "rev-vdW-DF2": 12.0, "RPBE": null, "ωB97M-V": 11.8}, "spread_in_decades": 0.4}, {"celsius": 350, "log10_per_second": {"r²SCAN+rVV10": 11.7, "HSE06-D3(BJ)": 12.1, "rev-vdW-DF2": 12.1, "RPBE": null, "ωB97M-V": 11.9}, "spread_in_decades": 0.4}]}]}, "notes": ["The bond Sn161–F143 is already made at the path's start, so the reagent is chemically bound there, and any barrier to that bond's forming is unknown."], "states": {"about": "All of these are r²SCAN+rVV10's, unless a key names another method. An atom's number is its place in the cell, and a bonded neighbour is any atom within about 1.3 times the sum of the covalent radii, which at a saddle can be a mere contact. Energies count from the surface before the step, with any arriving gas far away. An imaginary wavenumber is from DFT's curvature along a direction that the optimiser's model gave, so its size is a lower limit. A slab's gap and edges are those of the whole thin slab at its k-points, surface states and underside included, so they aren't the material's own. Where a molecule has no bound empty level, its LUMO is a state of its box. The dipole is the whole cell's, and is positive where its positive end is on top.", "in_order": [{"state": "the surface before the step", "is": "a minimum", "lengths_Å": {"F143–Zr25": 1.87}, "bonded_neighbours_Å": {"Zr25": "F143 1.87, F133 2.02, F110 2.03, F119 2.04, F124 2.05, F116 2.12", "F143": "Zr25 1.87"}, "bader_charges_e": {"Zr25": 2.88, "F143": -0.65}, "gap_eV": {"r²SCAN+rVV10": 5.56, "HSE06-D3(BJ)": 7.06}, "band_edges_from_the_vacuum_eV": {"r²SCAN+rVV10": {"highest_filled": -10.82, "lowest_empty": -5.26}, "HSE06-D3(BJ)": {"highest_filled": -11.98, "lowest_empty": -4.92}}, "dipole_e_Å": 0.01}, {"state": "the arriving gas", "is": "a molecule of SnCl₄", "lengths_Å": {"Sn161–Cl165": 2.3}, "bonded_neighbours_Å": {"Sn161": "Cl162 2.29, Cl163 2.29, Cl164 2.30, Cl165 2.30", "Cl165": "Sn161 2.30"}, "bader_charges_e": {"Sn161": 2.08, "Cl165": -0.52}, "homo_lumo_gap_eV": {"r²SCAN+rVV10": 4.75, "HSE06-D3(BJ)": 5.72}}, {"state": "the adsorbed complex", "is": "a minimum off the path, the lowest that was found with the gas whole, which may lie at another site", "energy_eV": -0.73, "lengths_Å": {"Sn161–Cl165": 2.29, "Cl162–Zr25": 2.84, "Sn161–F144": 2.46}, "bonded_neighbours_Å": {"Zr25": "F143 1.88, F119 2.06, F110 2.06, F133 2.07, F124 2.09, F116 2.09, Cl162 2.84", "F144": "Zr24 1.96, Sn161 2.46", "Sn161": "Cl164 2.28, Cl165 2.29, Cl163 2.30, Cl162 2.41, F144 2.46", "Cl162": "Sn161 2.41, Zr25 2.84", "Cl165": "Sn161 2.29"}, "bader_charges_e": {"Zr25": 2.87, "F144": -0.74, "Sn161": 2.13, "Cl162": -0.57, "Cl165": -0.48, "sum over the atoms from the gas": 0.09}, "gap_eV": {"r²SCAN+rVV10": 3.63, "HSE06-D3(BJ)": 4.66}, "dipole_e_Å": 0.18, "other_bonds_since_the_reactants": "Zr25–Cl162 and F144–Sn161 formed"}, {"state": "the path's start", "is": "a minimum", "energy_eV": -0.67, "lengths_Å": {"Cl165–Zr25": 2.54, "Sn161–F143": 2.19, "Sn161–Cl165": 2.61, "F143–Zr25": 2.04}, "other_bonds_since_the_reactants": "F142–Sn161 formed"}, {"state": "the saddle", "is": "a saddle", "energy_eV": -0.25, "lengths_Å": {"Cl165–Zr25": 2.42, "Sn161–F143": 2.03, "Sn161–Cl165": 3.22, "F143–Zr25": 2.16}, "angles_deg": {"Sn161–Cl165–Zr25": 83, "F143–Zr25–Cl165": 79, "Cl165–Sn161–F143": 63, "Zr25–F143–Sn161": 128}, "imaginary_wavenumber_per_cm": 33, "bonded_neighbours_Å": {"Zr25": "F116 2.04, F133 2.06, F110 2.06, F119 2.07, F124 2.12, F143 2.16, Cl165 2.42", "F143": "Sn161 2.03, Zr25 2.16", "Sn161": "F143 2.03, Cl164 2.27, Cl163 2.28, Cl162 2.28", "Cl165": "Zr25 2.42"}, "bader_charges_e": {"Zr25": 2.83, "F143": -0.75, "Sn161": 2.21, "Cl165": -0.6}, "gap_eV": {"r²SCAN+rVV10": 3.63, "HSE06-D3(BJ)": 4.64}, "dipole_e_Å": 0.45}, {"state": "the path's end", "is": "a minimum", "energy_eV": -0.34, "lengths_Å": {"Cl165–Zr25": 2.37, "Sn161–F143": 2.08, "Sn161–Cl165": 4.04, "F143–Zr25": 2.12}, "bonded_neighbours_Å": {"Zr25": "F116 2.05, F133 2.07, F110 2.08, F143 2.12, F119 2.12, F124 2.15, Cl165 2.37", "F143": "Sn161 2.08, Zr25 2.12", "Sn161": "F143 2.08, F149 2.23, Cl164 2.28, Cl163 2.29, Cl162 2.30", "Cl165": "Zr25 2.37"}, "bader_charges_e": {"Zr25": 2.82, "F143": -0.75, "Sn161": 2.27, "Cl165": -0.58}, "gap_eV": {"r²SCAN+rVV10": 3.43, "HSE06-D3(BJ)": 4.47}, "dipole_e_Å": 0.19, "other_bonds_since_the_reactants": "F149–Sn161 formed"}, {"state": "the surface after the step", "is": "a minimum", "lengths_Å": {"Cl165–Zr25": 2.32}, "bonded_neighbours_Å": {"Zr25": "F133 2.01, F110 2.03, F119 2.04, F124 2.05, F116 2.12, Cl165 2.32", "Cl165": "Zr25 2.32"}, "bader_charges_e": {"Zr25": 2.79, "Cl165": -0.56}, "gap_eV": {"r²SCAN+rVV10": 4.12, "HSE06-D3(BJ)": 5.15}, "band_edges_from_the_vacuum_eV": {"r²SCAN+rVV10": {"highest_filled": -9.34, "lowest_empty": -5.22}, "HSE06-D3(BJ)": {"highest_filled": -10.02, "lowest_empty": -4.87}}, "dipole_e_Å": 0.05}, {"state": "the leaving gas", "is": "a molecule of SnCl₃F", "lengths_Å": {"Sn161–F143": 1.9}, "bonded_neighbours_Å": {"F143": "Sn161 1.90", "Sn161": "F143 1.90, Cl164 2.29, Cl163 2.29, Cl162 2.29"}, "bader_charges_e": {"F143": -0.69, "Sn161": 2.24}, "homo_lumo_gap_eV": {"r²SCAN+rVV10": 4.89, "HSE06-D3(BJ)": 5.87}}]}, "structures": {"about": "Positions in Å of the reacting groups and the atoms that hold them, with the vacuum along +z. The minima and saddles are r²SCAN+rVV10's. The slab is periodic in its plane, so two bonded atoms may be printed a cell apart.", "the path's start": "Zr25 15.21 11.84 17.88; F110 17.18 11.28 17.84; F116 15.92 12.90 16.26; F119 13.25 11.74 17.31; F124 15.24 10.48 16.28; F133 14.59 13.74 18.29; F142 17.32 9.32 19.38; F143 14.79 10.05 18.77; F149 11.27 11.28 18.95; Sn161 15.51 9.59 20.78; Cl162 17.07 9.63 22.48; Cl163 15.19 7.37 20.23; Cl164 13.44 10.18 21.64; Cl165 15.94 12.11 20.30", "the saddle": "Zr25 15.17 11.89 17.93; F110 17.05 11.05 18.11; F116 16.02 12.85 16.33; F119 13.29 11.63 17.10; F124 15.28 10.29 16.54; F133 14.21 13.71 18.02; F142 17.15 8.49 18.60; F143 14.15 10.49 19.22; F149 11.47 11.37 18.92; Sn161 13.44 10.81 21.09; Cl162 15.16 10.13 22.41; Cl163 11.83 9.20 21.21; Cl164 12.61 12.90 21.41; Cl165 15.85 12.69 20.10", "the path's end": "Zr25 15.18 11.90 17.97; F110 17.03 10.97 18.12; F116 16.03 12.86 16.36; F119 13.29 11.66 17.03; F124 15.28 10.29 16.53; F133 14.16 13.70 18.02; F142 17.19 8.40 18.56; F143 14.03 10.62 19.20; F149 11.58 11.42 18.94; Sn161 12.67 10.72 20.76; Cl162 14.23 9.68 22.09; Cl163 10.84 9.35 20.91; Cl164 12.53 12.90 21.40; Cl165 16.02 12.83 19.98"}, "run_times": ["search for a molecule's low forms with the learned potential OrbMol-v2, 2 runs (5 atoms): 13 to 14 s each on 8 vCPUs (AMD EPYC).", "search for the step's paths with the learned potential PET-MAD and D3(BJ) (165 atoms): 11,686 s on 16 vCPUs (Intel Xeon).", "r²SCAN+rVV10 relaxation, with the learned potential PET-MAD choosing the steps, 15 runs (160 to 165 atoms): 53 to 237 s each on 16 vCPUs (AMD EPYC, AMD EPYC 9755, Intel Xeon, Intel Xeon 6975P-C).", "r²SCAN+rVV10 single point, with a search for lower electronic states, 24 runs (160 to 165 atoms): 111 to 352 s each on 16 vCPUs (AMD EPYC, AMD EPYC 9755, Intel Xeon, Intel Xeon 6975P-C).", "r²SCAN+rVV10 relaxation of a molecule in the DFT code, with the learned potential PET-MAD choosing the steps, 3 runs (5 atoms): 15 to 23 s each on 8 vCPUs (AMD EPYC, AMD EPYC 9755).", "r²SCAN+rVV10 single point of a molecule in the DFT code, with a search for lower electronic states, 5 runs (5 atoms): 20 to 41 s each on 8 vCPUs (AMD EPYC, AMD EPYC 9755).", "r²SCAN+rVV10 search for saddles and their ends in the DFT code, with the learned potential PET-MAD choosing the steps (165 atoms): 25,605 s on 16 vCPUs (Intel Xeon).", "rev-vdW-DF2 single point of a molecule in the DFT code, with a search for lower electronic states, 4 runs (5 atoms): 17 to 21 s each on 8 vCPUs (AMD EPYC).", "RPBE single point of a molecule in the DFT code, with a search for lower electronic states, 4 runs (5 atoms): 8 to 12 s each on 8 vCPUs (AMD EPYC).", "HSE06-D3(BJ) single point of a molecule in the DFT code, with a search for lower electronic states, 2 runs (5 atoms): 20 to 24 s each on 8 vCPUs (AMD EPYC).", "ωB97M-V single point of a molecule in the DFT code, with a search for lower electronic states, 2 runs (5 atoms): 51 to 54 s each on 8 vCPUs (AMD EPYC).", "rev-vdW-DF2 single point, with a search for lower electronic states, 2 runs (160 atoms): 52 to 59 s each on 16 vCPUs (AMD EPYC).", "RPBE single point, with a search for lower electronic states, 2 runs (160 atoms): 42 to 49 s each on 16 vCPUs (AMD EPYC).", "HSE06-D3(BJ) single point, with a search for lower electronic states, 2 runs (160 atoms): 22 to 23 s each on one H200.", "ωB97M-V single point, with a search for lower electronic states, 2 runs (160 atoms): 59 to 68 s each on one H200.", "rev-vdW-DF2 single points on 5 structures in the DFT code, with a search for lower electronic states (165 atoms): 366 s on 16 vCPUs (AMD EPYC).", "RPBE single points on 5 structures in the DFT code, with a search for lower electronic states (165 atoms): 284 s on 16 vCPUs (AMD EPYC).", "HSE06-D3(BJ) single points on 5 structures in the DFT code, with a search for lower electronic states (165 atoms): 117 s on one H100.", "ωB97M-V single points on 5 structures in the DFT code, with a search for lower electronic states (165 atoms): 365 s on one H100.", "r²SCAN+rVV10 force constants by finite differences in the DFT code, 9 runs (160 to 165 atoms): 466 to 2,410 s each on 16 vCPUs (AMD EPYC, AMD EPYC 9755, Intel Xeon 6975P-C, Intel Xeon Platinum 8259CL).", "r²SCAN+rVV10 force constants by finite differences in the DFT code, 2 runs (5 atoms): 98 to 102 s each on 8 vCPUs (AMD EPYC).", "search for bound states with the learned potential PET-MAD and D3(BJ), 2 runs (165 atoms): 356 to 715 s each on 16 vCPUs (AMD EPYC, Intel Xeon).", "r²SCAN+rVV10 search for a saddle and its ends in the DFT code, with the learned potential PET-MAD choosing the steps (165 atoms): 1,359 s on 16 vCPUs (AMD EPYC 9755).", "rev-vdW-DF2 single points on 3 structures in the DFT code, with a search for lower electronic states (165 atoms): 470 s on 16 vCPUs (Intel Xeon Platinum 8488C).", "RPBE single points on 3 structures in the DFT code, with a search for lower electronic states (165 atoms): 337 s on 16 vCPUs (Intel Xeon 6975P-C).", "HSE06-D3(BJ) single points on 3 structures in the DFT code, with a search for lower electronic states (165 atoms): 72 s on one H100.", "ωB97M-V single points on 3 structures in the DFT code, with a search for lower electronic states (165 atoms): 239 s on one H100.", "search for low forms with the learned potential PET-MAD and D3(BJ) (160 atoms): 1,865 s on 16 vCPUs (Intel Xeon).", "r²SCAN+rVV10 relaxation of a molecule in the DFT code, with the learned potential OrbMol-v2 choosing the steps, 2 runs (5 atoms): 16 to 20 s each on 16 vCPUs (AMD EPYC).", "HSE06-D3(BJ) single point of a molecule in the DFT code, with a search for lower electronic states, 2 runs (5 atoms): 8 to 11 s each on one H200.", "ωB97M-V single point of a molecule in the DFT code, with a search for lower electronic states, 2 runs (5 atoms): 11 to 16 s each on one H200."]}